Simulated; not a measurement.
{"formula": "AgTeF5", "space_group": "Pnma", "property": "band gap under pressure", "method": {"name": "r²SCAN+rVV10, from cells of slightly less and more volume with the shape and atoms relaxed, at 0 K", "program": "dft", "known_error": "In our tests of r²SCAN on nine mostly stiff crystals without moments, the gap's dE/d ln V was on average 1.0 eV from the measured one and its dE/dP 7 meV per GPa, though a soft crystal's error per GPa can be many times that."}, "notes": ["Its molecules, chains or layers are only weakly bound to one another, so the modulus, and any slope per GPa, is rough.", "The slopes leave out spin–orbit coupling, which can change them.", "The remaining notes are on the crystal's structure and ground state.", "r²SCAN+rVV10 puts Cu's and Ag's filled d levels too high, so such a compound's gap is typically 1 to 2 eV too narrow, and can close.", "With spin–orbit coupling a gap in r²SCAN+rVV10 is usually too narrow, so it needn't be nearer the real one than the gap without."], "caution": "Some of these results are doubtful; see the notes after them.", "values": {"gap_slope_with_pressure_meV_per_GPa": -61.2, "gap_slope_with_log_volume_eV": 2.08, "least_direct_gap_slope_with_log_volume_eV": 2.08, "hydrostatic_bulk_modulus_GPa": 33.9}, "structure": {"cell": {"a": 16.26, "b": 5.665, "c": 4.32}, "sites": [["Ag", "4c", 0.0608, 0.25, 0.2275], ["Te", "4c", 0.3445, 0.25, 0.3553], ["F", "4c", 0.4329, 0.25, 0.6485], ["F", "8d", 0.0794, 0.4974, 0.6989], ["F", "8d", 0.1933, 0.5111, 0.1561]], "relaxed_in": "r²SCAN+rVV10", "starting_structure": "a guess, made by putting other elements into another crystal's structure, and relaxing or resizing it with learned potentials"}, "ground_state": {"method": "r²SCAN+rVV10", "program": "dft", "energy_above_hull_meV_per_atom": 0, "band_gap_eV": 3.8, "band_gap_with_spin_orbit_eV": 3.63, "magnetic_order": "none"}, "notes_on_the_results": {"notes": ["With 2% less and more volume (steps of 0.02 in ln V), and the shape and atoms relaxed, the pressure changes by +0.73 and −0.63 GPa, which is a bulk modulus of 33.9 GPa. Each 1% of volume changes a by 0.33%, b by 0.17% and c by 0.50%.", "The r²SCAN+rVV10 gap changes by −42 meV when squeezed and by +41 meV when stretched, so dE/d ln V is 2.08 eV and dE/dP is −61.2 meV per GPa.", "The gap stays direct, so the least direct gap has nearly the same slope.", "Its elastic constants didn't settle whether the structure is mechanically stable, and these results are for it with its symmetry kept.", "The remaining notes are on the crystal's structure and ground state.", "The ground state's band edges weren't searched for again with spin–orbit coupling, so its gap with that may be too wide."]}, "run_times": {"this_property": ["r²SCAN+rVV10 relaxation in a fixed cell, 8 runs (28 atoms, 112 k-points): from 17 s (1 step) to 66 s (8 steps) on 16 vCPUs, summing to 5.2 min.", "r²SCAN+rVV10 single point with band energies, 3 runs (28 atoms, 24 k-points): from 19 s (bands at 38 k-points) to 24 s (bands at 34 k-points) on 16 vCPUs, summing to 66 s.", "Together these used 1.7 vCPU-hours."]}}